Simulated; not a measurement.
{"formula": "NaSrCdF6", "space_group": "P312", "property": "relaxed structure and formation energy", "method": {"name": "r²SCAN", "program": "dft", "known_error": "On oxides and halides in our tests, it missed measured formation enthalpies by 0.07 eV per atom and volumes by 1% on average. Its competing phases and elements may have used any of our builds. Put on one zero, their energies agreed within 0.13 meV per atom in nine of ten, but about one magnetic run in fifty ended in another state."}, "notes": ["A learned potential took the relaxation's first steps, and DFT finished it. No distortion of lower symmetry was looked for, except any that an order of spins or orbitals brings, so the crystal may be unstable against one.", "The hull is built from a list of measured and predicted phases of these elements, in the same method. Most of those were relaxed by a learned potential and then loosely by DFT, which in a few left the potential's cell as it was.", "The states at the Fermi level are averaged over about 0.1 eV.", "The formation energy is relative to bcc Na, fcc Sr (ferromagnetic in r²SCAN, unlike the real metal; the moments lower that metal by about 8 meV per Sr atom), hcp Cd and F₂ molecules.", "Our list of phases has no other structure of this formula, so none was compared.", "Without a U, r²SCAN can turn an insulating oxide or halide with moments into a metal.", "r²SCAN can give a metal moments that are too large, or that the real one lacks, and can choose the wrong order."], "caution": "Some of these results are doubtful; see the notes after them.", "values": {"formation_energy_eV_per_atom": -2.808, "energy_above_hull_meV_per_atom": 99, "cohesive_energy_eV_per_atom": 3.83, "band_gap_eV": 0.0, "states_at_fermi_level_per_eV_per_atom": 0.91, "unenhanced_sommerfeld_coefficient_mJ_per_K2_per_mol_of_atoms": 2.15, "density_g_per_cm3": 3.86, "volume_Å3_per_atom": 16.12, "magnetic_order": "ferromagnetic", "kind_of_order_is_decided_in_this_method": true, "net_moment_μB_per_formula_unit": 1.0, "dimensions_of_bonding": 3, "is_polar": false, "nearest_neighbours_Å": {"Cd–F": 2.14, "Na–F": 2.26, "Sr–F": 2.43}, "neighbours": {"Na": "6 F at 2.26 Å [NaF₆ octahedron, angles 80 to 95°]", "Sr": "6 F at 2.43 Å [SrF₆ octahedron]", "Cd": "6 F at 2.14 Å [CdF₆ octahedron, angles 86 to 92°]", "F": "1 Cd at 2.14 Å, 1 Na at 2.26 Å and 1 Sr at 2.43 Å"}, "shortest_distances_of_other_pairs_Å": {"Na–Cd": 3.29}, "lowest_mixture_of_other_formulas": [{"formula": "CdF2", "space_group": "Fm-3m", "share_of_atoms": 0.333, "formation_energy_eV_per_atom": -2.495, "structure_is_from": "the Materials Project"}, {"formula": "SrF2", "space_group": "Fm-3m", "share_of_atoms": 0.333, "formation_energy_eV_per_atom": -4.24, "structure_is_from": "the Materials Project"}, {"formula": "NaF", "space_group": "Fm-3m", "share_of_atoms": 0.222, "formation_energy_eV_per_atom": -2.951, "structure_is_from": "the Materials Project"}, {"formula": "F2", "space_group": "C2/c", "share_of_atoms": 0.111, "formation_energy_eV_per_atom": -0.048, "structure_is_from": "the Materials Project"}], "energy_above_that_mixture_meV_per_atom": 99}, "structure": {"cell": {"a": 5.69, "c": 5.175}, "sites": [["Na", "1a", 0, 0, 0], ["Sr", "1d", "1/3", "2/3", 0.5], ["Cd", "1e", "2/3", "1/3", 0], ["F", "6l", 0.3507, 0.0234, 0.7722]], "relaxed_in": "r²SCAN", "before_relaxation": {"source": "a calculated one from the Alexandria database", "space_group": "P312", "cell": {"a": 5.792, "c": 5.252}, "sites": [["Na", "1a", 0, 0, 0], ["Sr", "1d", "1/3", "2/3", 0.5], ["Cd", "1e", "2/3", "1/3", 0], ["F", "6l", 0.3499, 0.021, 0.7712]]}}, "notes_on_the_results": {"notes": ["Through its 6 F, Na shares edges with 3 Cd, and corners with 6 Sr. Through its 6 F, Sr shares corners with 6 Na and 6 Cd. Through its 6 F, Cd shares edges with 3 Na, and corners with 6 Sr.", "The Cd ions lie on a symmetry axis and, by a rough count from the net moment, may have their d level partly filled. Uniform strains that split it led to no clearly lower state, but no run started from a Jahn–Teller distortion that alternates from ion to ion. So r²SCAN could have missed a gap that needs such a distortion, or an order of the orbitals or charges."]}, "run_times": {"relaxation_and_ground_state": ["The learned potential PET-MAD, first guess at the structure, which DFT may not use (9 atoms): 10 s on 4 vCPUs (AMD EPYC).", "r²SCAN single point, 8 runs (9 atoms): from 12 s (252 k-points, light settings) to 23 s (150 k-points, spin-polarised, light settings) on 4 vCPUs (Intel Xeon), summing to 2.5 min.", "r²SCAN single point, 8 runs (spin-polarised): from 16 s (9 atoms, 768 k-points) to 3.1 min (36 atoms, 84 k-points, light settings) on 16 vCPUs (Intel Xeon), summing to 10 min.", "r²SCAN relaxation (9 atoms, 7×7×7 k-mesh, spin-polarised, 5 steps): 7 s on 16 vCPUs (AMD EPYC).", "r²SCAN single point with band energies, 3 runs (9 atoms, 768 k-points, spin-polarised): from 15 s (bands at 9 k-points) to 96 s (bands at 216 k-points) on 16 vCPUs (Intel Xeon), summing to 2.2 min.", "Together these used 3.5 vCPU-hours."]}}